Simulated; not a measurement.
{"material": "amorphous Si₈₄B₁₆ oxide", "family": "silicate glasses and oxynitrides", "design": {"base": "Si", "second": "B", "second_percent": 16, "third": null, "third_percent": 0, "fourth": null, "fourth_percent": 0, "nitrogen": 0}, "nominal_atomic_percent": {"B": 5.48, "O": 65.75, "Si": 28.77}, "method": "One cell of this glass, which learned potentials quenched from the melt and DFT then relaxed. One cell's values scatter about the glass's. Springs kept the hot anions from pairing. So fast a quench leaves more disorder than a real glass has, and the composition may really crystallise or unmix. VASP then calculated the cells in r²SCAN+rVV10 at one k-point, without spin. A cell counts as relaxed if no force is over 0.15 eV/Å. A learned potential proposes how the ions follow a strain or a field, and directions in which it slides are pinned. That can leave one cell's modulus a fifth too high. The moduli are Voigt's averages, an upper bound. Neighbours are counted within 1.32 times the cation's usual distance to its three nearest anions, and their means are over the cations. The mean bond length averages each kind of bond's median. The formation energy is from the elements' crystals and molecules, whose runs had their own cutoff and k-meshes, with no correction. The electrons' responses are plain r²SCAN's. The spectrum is of independent electrons on a finer mesh, with the empty bands raised by HSE06's shift. Tauc's line is fitted where α is 30,000 to 200,000 per cm, and no gap is given where it ends well below the cells' lowest transitions. The index is at 633 nm, from ε∞ in a finite field, with that spectrum's dispersion.", "check_against_measurements": {"summary": "Against measurements on dense films and bulk glasses of oxides and oxynitrides, this method's mean error, and its root-mean-square error in a change, were: density 1% low and 5% (45 cases); Young's modulus 18% low and 21% (29 cases); index 1% high and 3% (34 cases); dielectric constant κ 3% low and 37% (76 cases); Tauc gap 13% low and 23% (31 cases, and 1 with no value). Over amorphous materials of all sorts, they were 1% high and 2% for 50 bond lengths, and 1% high and 13% for 53 coordination numbers. No formation energy or thermal conductivity was compared.", "properties": {"density": {"bar": "met", "least_change_taken_as_resolved": "12%"}, "Young's modulus": {"bar": "missed, with an error in a change of 21% (23% among films), against a bar of 11% and 64% for predicting no change", "least_change_taken_as_resolved": "26%"}, "refractive index": {"bar": "missed, with an error in a change of 4.1% among films, against a bar of 3.5% and 19% for predicting no change", "least_change_taken_as_resolved": "7%"}, "dielectric constant κ": {"bar": "missed, with an error in a change of 37% (45% among films), against a bar of 15% and 90% for predicting no change", "least_change_taken_as_resolved": "57%"}, "Tauc gap": {"bar": "missed, with an error in a change of 23%, against a bar of 9% and 39% for predicting no change", "least_change_taken_as_resolved": "26%"}, "mean bond length": {"bar": "missed, with an error in a change of 2.7% among films, against a bar of 2% and 22% for predicting no change", "least_change_taken_as_resolved": "4%"}, "mean coordination number": {"bar": "missed, with an error in a change of 13% (15% among films), against a bar of 10% and 69% for predicting no change", "least_change_taken_as_resolved": "17%"}}}, "atoms_in_the_cell": {"B": 6, "O": 65, "Si": 28}, "density_g_per_cm3": 2.073, "youngs_modulus_gpa": 55.376, "mean_coordination": 3.824, "mean_bond_length_angstrom": 1.586, "formation_energy_ev_per_atom": -2.894, "static_dielectric_constant": 3.483, "refractive_index": 1.439, "tauc_gap_ev": 8.43, "bulk_modulus_gpa": 33.809, "shear_modulus_gpa": 22.565, "electronic_dielectric_constant": 2.051, "hse06_gap_between_levels_at_gamma_ev": 7.403, "failures": [], "structure_from_the_learned_potential": {"cubic_cell_side_angstrom": 11.474, "positions_angstrom": {"B": [[5.338, 2.755, 8.289], [11.075, 2.071, 6.446], [10.959, 1.344, 2.26], [7.602, 1.647, 3.223], [5.279, 4.818, 4.734], [1.818, 10.323, 3.999]], "O": [[7.659, 9.447, 4.909], [4.37, 3.569, 7.82], [4.347, 5.47, 0.747], [9.592, 10.941, 5.769], [0.515, 8.188, 7.007], [9.89, 8.082, 5.011], [7.673, 6.93, 5.694], [5.934, 4.987, 3.562], [0.538, 7.367, 2.974], [10.581, 8.607, 10.687], [1.96, 2.419, 3.967], [7.647, 5.214, 1.714], [2.379, 9.537, 2.991], [5.338, 0.759, 0.218], [4.787, 5.914, 5.41], [8.384, 8.867, 7.344], [4.053, 10.11, 10.622], [5.842, 3.185, 1.489], [2.626, 8.723, 8.781], [7.592, 2.186, 11.319], [4.223, 7.564, 10.676], [5.029, 3.557, 5.207], [1.84, 8.682, 11.212], [1.104, 6.608, 9.038], [2.405, 11.356, 4.628], [8.991, 7.385, 1.001], [1.699, 1.438, 11.4], [6.248, 7.331, 1.034], [10.951, 1.777, 10.055], [0.5, 9.887, 4.15], [6.067, 11.277, 9.326], [8.002, 1.574, 8.796], [2.709, 4.455, 6.072], [3.255, 1.829, 6.124], [2.841, 6.934, 6.982], [0.1, 9.433, 1.476], [11.429, 4.341, 9.618], [7.05, 0.995, 2.158], [0.376, 10.811, 10.634], [8.202, 4.206, 9.608], [10.534, 0.755, 3.421], [0.698, 1.334, 6.074], [3.728, 0.999, 9.647], [3.558, 3.234, 10.979], [7.822, 7.486, 3.177], [7.289, 11.171, 6.976], [7.301, 6.338, 8.117], [2.498, 6.457, 4.374], [0.118, 6.193, 5.375], [9.971, 2.058, 5.66], [6.253, 5.834, 10.418], [1.99, 5.275, 11.126], [2.524, 3.82, 1.822], [5.746, 1.703, 7.512], [11.024, 2.779, 7.596], [1.782, 2.579, 9.044], [8.077, 0.903, 4.248], [0.69, 4.743, 3.365], [0.111, 2.559, 2.19], [11.098, 6.212, 11.309], [9.808, 6.719, 7.258], [8.813, 6.714, 10.045], [7.718, 3.019, 3.256], [10.795, 0.705, 1.064], [5.935, 3.022, 9.484]], "Si": [[4.818, 0.02, 10.336], [3.118, 4.458, 0.462], [6.408, 1.769, 0.884], [8.276, 7.974, 4.611], [5.25, 6.579, 11.451], [7.512, 2.755, 9.81], [1.343, 3.377, 2.83], [3.838, 3.308, 6.308], [9.597, 0.759, 4.761], [7.625, 5.732, 9.582], [0.953, 6.182, 3.996], [0.692, 5.62, 10.252], [8.26, 7.223, 7.178], [0.192, 0.845, 11.173], [0.184, 2.861, 9.06], [3.199, 8.772, 10.314], [6.81, 0.649, 8.147], [6.76, 4.098, 2.495], [7.649, 6.848, 1.722], [1.744, 7.628, 7.95], [9.863, 7.23, 11.138], [2.704, 2.068, 10.275], [3.202, 5.981, 5.75], [10.829, 7.365, 6.174], [0.82, 8.941, 2.818], [8.262, 10.114, 6.266], [0.371, 9.372, 11.354], [2.04, 1.355, 5.184]]}}, "structure_relaxed_by_dft": {"cubic_cell_side_angstrom": 11.485, "positions_angstrom": {"B": [[5.346, 2.755, 8.308], [11.075, 2.077, 6.445], [10.976, 1.354, 2.264], [7.596, 1.642, 3.225], [5.287, 4.823, 4.75], [1.821, 10.346, 3.986]], "O": [[7.672, 9.451, 4.918], [4.371, 3.568, 7.841], [4.355, 5.474, 0.736], [9.606, 10.945, 5.769], [0.519, 8.187, 7.019], [9.908, 8.085, 5.018], [7.693, 6.929, 5.691], [5.932, 4.987, 3.568], [0.556, 7.374, 2.973], [10.591, 8.611, 10.691], [1.991, 2.437, 3.977], [7.648, 5.221, 1.718], [2.369, 9.563, 2.958], [5.332, 0.774, 0.208], [4.798, 5.92, 5.432], [8.392, 8.864, 7.347], [4.042, 10.129, 10.639], [5.835, 3.194, 1.493], [2.624, 8.734, 8.8], [7.598, 2.195, 11.346], [4.226, 7.579, 10.689], [5.03, 3.559, 5.224], [1.838, 8.692, 11.235], [1.104, 6.621, 9.064], [2.4, 11.383, 4.614], [8.995, 7.389, 0.996], [1.703, 1.437, 11.397], [6.252, 7.339, 1.036], [10.961, 1.78, 10.059], [0.499, 9.892, 4.15], [6.066, 11.285, 9.335], [8.009, 1.575, 8.82], [2.716, 4.461, 6.081], [3.25, 1.829, 6.149], [2.841, 6.928, 7.011], [0.081, 9.442, 1.476], [11.444, 4.348, 9.625], [7.041, 0.993, 2.158], [0.377, 10.82, 10.646], [8.209, 4.21, 9.625], [10.535, 0.77, 3.422], [0.69, 1.355, 6.051], [3.733, 1.006, 9.642], [3.561, 3.241, 10.971], [7.838, 7.492, 3.179], [7.319, 11.181, 6.997], [7.313, 6.332, 8.119], [2.509, 6.476, 4.396], [0.123, 6.195, 5.373], [9.96, 2.05, 5.671], [6.265, 5.854, 10.426], [1.983, 5.274, 11.15], [2.55, 3.811, 1.818], [5.755, 1.701, 7.528], [11.036, 2.784, 7.598], [1.777, 2.578, 9.043], [8.079, 0.899, 4.249], [0.722, 4.754, 3.358], [0.132, 2.562, 2.204], [11.103, 6.215, 11.326], [9.822, 6.714, 7.26], [8.826, 6.721, 10.046], [7.712, 3.018, 3.259], [10.816, 0.721, 1.061], [5.943, 3.017, 9.505]], "Si": [[4.815, 0.024, 10.343], [3.128, 4.459, 0.454], [6.402, 1.775, 0.888], [8.292, 7.98, 4.611], [5.255, 6.591, 11.46], [7.523, 2.759, 9.835], [1.368, 3.382, 2.831], [3.84, 3.308, 6.326], [9.598, 0.753, 4.761], [7.635, 5.739, 9.589], [0.969, 6.191, 4.0], [0.691, 5.625, 10.27], [8.271, 7.217, 7.181], [0.193, 0.846, 11.177], [0.178, 2.868, 9.062], [3.197, 8.784, 10.334], [6.823, 0.647, 8.163], [6.761, 4.103, 2.499], [7.655, 6.857, 1.724], [1.745, 7.634, 7.971], [9.869, 7.234, 11.146], [2.706, 2.073, 10.269], [3.213, 5.99, 5.77], [10.847, 7.364, 6.18], [0.816, 8.952, 2.813], [8.278, 10.119, 6.276], [0.364, 9.379, 11.365], [2.046, 1.366, 5.187]]}}, "run_times": ["melt and quench on the learned potential PET-MAD-S 1.6, 6 runs (97 to 102 atoms): 2,787 to 5,733 s each on 4 vCPUs (AMD EPYC, Intel Xeon).", "r²SCAN+rVV10 relaxation in VASP, 6 runs (97 to 102 atoms): 210 to 390 s each on 16 vCPUs (AMD EPYC, Intel Xeon).", "r²SCAN response to a field in VASP, 4 runs (97 to 102 atoms): 854 to 2,209 s each on 16 vCPUs (AMD EPYC, Intel Xeon).", "r²SCAN response to a field in VASP (again, by damped steps, as the Born charges had missed their sum rule), 3 runs (97 to 102 atoms): 1,022 to 3,538 s each on 16 vCPUs (AMD EPYC, Intel Xeon).", "r²SCAN+rVV10 force constants in VASP, 4 runs (97 to 102 atoms): 629 to 827 s each on 16 vCPUs (AMD EPYC, Intel Xeon).", "r²SCAN+rVV10 elastic constants in VASP, 6 runs (97 to 102 atoms): 660 to 965 s each on 16 vCPUs (AMD EPYC, Intel Xeon).", "HSE06 levels in VASP, 4 runs (97 to 102 atoms): 113 to 166 s each on 16 vCPUs (AMD EPYC, Intel Xeon).", "r²SCAN optical spectrum in VASP, 4 runs (97 to 102 atoms): 359 to 608 s each on 16 vCPUs (AMD EPYC, Intel Xeon)."]}